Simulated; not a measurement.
{"material": "amorphous In₆₃Ga₂₇Zn₁₀ oxide", "nominal_atomic_percent": {"Ga": 11.02, "In": 25.71, "O": 59.18, "Zn": 4.08}, "how_its_cells_were_made": "The learned potential PET-MAD-S 1.6 cooled 6 melts of about 100 atoms (starting temperature 3100 to 3700 K) at 68 to 81 K/ps, with its pressure corrected to DFT's, to 45% of their starting temperature, and then to 300 K in a few ps. VASP, in r²SCAN+rVV10 without spin, then relaxed each glass's atoms and volume at 0 K. Springs kept the hot anions from pairing. So fast a quench leaves more disorder than a real glass has, and the composition may really crystallise or unmix.", "cell": "Number 5 of 6. One cell's values scatter about the glass's.", "atoms_in_the_cell": {"Ga": 11, "In": 25, "O": 58, "Zn": 4}, "structure": {"method": "A learned potential's quench, last relaxed in r²SCAN+rVV10 by our DFT code.", "cubic_cell_side_angstrom": 10.786, "positions_angstrom": {"Ga": [[9.53, 4.7, 5.17], [4.75, 9.24, 7.84], [10.63, 1.72, 5.14], [2.51, 9.48, 10.21], [2.7, 7.6, 6.15], [5.6, 2.24, 6.67], [10.43, 2.36, 10.25], [0.34, 3.75, 2.28], [3.36, 4.21, 6.49], [6.33, 1.52, 4.08], [9.02, 0.1, 3.02]], "In": [[5.6, 3.47, 9.5], [0.98, 6.62, 3.51], [3.66, 6.31, 9.08], [2.81, 3.69, 0.32], [0.82, 4.75, 8.08], [1.44, 0.96, 2.04], [5.73, 6.12, 1.09], [8.79, 5.62, 9.62], [4.64, 1.13, 1.22], [8.72, 5.59, 1.98], [8.49, 2.79, 7.77], [7.87, 10.26, 6.54], [6.36, 4.93, 4.11], [7.85, 2.85, 1.37], [3.09, 1.24, 4.82], [9.84, 9.0, 0.89], [1.01, 6.87, 10.77], [10.18, 7.35, 7.01], [10.3, 10.26, 8.74], [6.59, 6.05, 7.12], [5.23, 8.02, 4.59], [7.27, 0.45, 9.71], [2.89, 8.96, 2.61], [2.59, 1.39, 8.25], [8.43, 7.79, 4.16]], "O": [[8.72, 1.75, 10.58], [2.8, 5.97, 7.11], [9.67, 9.33, 6.99], [7.17, 6.69, 2.92], [6.46, 9.83, 8.18], [1.78, 4.95, 2.14], [4.96, 4.01, 7.4], [8.33, 9.21, 2.49], [1.93, 5.16, 9.9], [0.41, 2.32, 3.47], [4.09, 8.87, 6.15], [9.73, 6.88, 0.65], [4.55, 5.03, 10.45], [9.48, 3.0, 5.87], [1.21, 0.88, 6.04], [6.78, 1.0, 5.78], [6.49, 1.98, 8.35], [3.18, 2.44, 2.03], [4.86, 5.15, 2.65], [1.26, 8.45, 6.8], [5.79, 3.09, 4.95], [9.62, 0.16, 4.76], [10.66, 6.47, 8.92], [7.45, 5.01, 0.34], [9.99, 3.7, 9.0], [10.35, 0.06, 1.75], [4.04, 1.25, 6.68], [0.7, 1.11, 9.22], [4.76, 0.78, 3.46], [0.67, 9.1, 10.13], [0.01, 5.49, 6.27], [10.42, 7.9, 4.63], [2.94, 3.45, 4.88], [8.07, 5.79, 5.44], [0.98, 2.57, 0.71], [9.75, 3.95, 1.08], [3.35, 10.12, 8.73], [1.14, 7.96, 1.9], [8.81, 0.79, 7.98], [2.02, 10.51, 3.72], [7.06, 8.73, 5.33], [2.87, 10.45, 0.98], [5.22, 7.41, 8.27], [5.31, 6.15, 5.49], [5.97, 2.63, 0.6], [4.9, 8.51, 2.64], [2.75, 7.38, 4.29], [5.97, 10.59, 0.4], [6.51, 7.75, 0.22], [10.3, 5.15, 3.52], [8.67, 9.58, 10.01], [7.61, 1.23, 2.79], [7.4, 4.51, 8.35], [2.12, 3.31, 7.55], [2.98, 7.71, 10.46], [8.16, 7.09, 8.12], [7.92, 3.97, 3.15], [3.73, 2.23, 9.88]], "Zn": [[7.18, 8.28, 9.32], [3.38, 4.11, 3.17], [0.48, 9.76, 5.49], [6.48, 9.14, 1.56]]}}, "density": {"method": "The volume that VASP's r²SCAN+rVV10 gave after the learned potential's quench.", "known_error": "It was 4% from the measured density (root mean square) in 45 oxide glasses and dense films.", "g_per_cm3": 6.39}, "thermal_conductivity": {"method": "Calculated by the harmonic theory of Allen and Feldman, in r²SCAN+rVV10 without spin, by our plane-wave PAW DFT code. That relaxed the cell's atoms again at its volume, to 0.003 eV/Å, and found its force constants by perturbation theory, at 500 eV and Γ. They were interpolated to 4×4×4 wavevectors, with the long-ranged forces of the Born charges. A mode's diffusivity sums its couplings to the others by the heat flux, and we gave that sum's delta function a Gaussian's standard deviation of 1 meV, which is four spacings of the lower half of the modes. The modes have Bose–Einstein statistics, and the structure is frozen at every temperature. Anharmonicity, the long free paths of sound waves, any electrons' heat and a film's interfaces are left out.", "known_error": "It usually reads low, and it failed its check on films. For about 55 bulk oxide glasses at room temperature, it gave a median 0.8 of the measured value, and 0.65 to 1.1 for eight in ten. About a quarter of those were measured as diffusivities, which we multiplied by our own heat capacities. For 19 oxide and nitride films the median was 0.8 too, but that range was 0.5 to 1.6, and it predicted the changes between one laboratory's films no better than assuming none. In–Zn and In–Ga–Zn oxides read 0.45 to 0.75, and no oxide of Hf or Zr could be checked. Other temperatures are nearly unchecked, and the cold values can be much lower still, as Si₃N₄'s was at 100 K.", "at_300_k_w_per_m_k": 0.764, "along_x_y_and_z_at_300_k_w_per_m_k": [0.766, 0.778, 0.749], "by_temperature_w_per_m_k": {"100 K": 0.447, "150 K": 0.577, "200 K": 0.664, "250 K": 0.724, "300 K": 0.764, "400 K": 0.813, "500 K": 0.84, "600 K": 0.856}}, "dielectric_response": {"method": "Perturbation theory in r²SCAN+rVV10 by our DFT code, on a shifted 2×2×2 mesh, with the ions' part from the harmonic modes at Γ. One soft mode can dominate that part in a cell.", "known_error": "These weren't themselves checked against measurements. In 356 oxide cells both constants were a median 2% above those of a method in VASP, whose static constant erred by about 25% against measured oxides. That one was 1.6 to 1.8 times too high for five of nine films with much La or Zr, and only 0.4 to 0.6 of the four highest measured constants, those of Nb₂O₅, SrTa₂O₆, LaLuO₃ and a bismuth borate.", "electronic_dielectric_constant": 4.25, "static_dielectric_constant": 15.9, "mean_born_charges_e": {"Ga": 2.91, "In": 3.24, "O": -2.1, "Zn": 2.23}}, "run_times": ["r²SCAN+rVV10 relaxation, perturbation theory with a field and Allen–Feldman sums in our DFT code (98 atoms): 715 s on 16 vCPUs (AMD EPYC)."]}